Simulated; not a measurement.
{"formula": "Ag5SF4", "space_group": "I4/m", "property": "electric field gradients and quadrupole couplings", "method": {"name": "r²SCAN", "program": "dft", "known_error": "In our tests on 74 crystals, 83 quadrupole couplings of various elements lay typically 10% from the measured ones, and within 25% four times in five, though small ones can be far off."}, "notes": ["The gradients are for atoms at rest. Vzz is the tensor's principal value of largest size. A coupling is the size of eQVzz/h, for the isotope's tabulated quadrupole moment Q (Stone, IAEA, INDC(NDS)-0833, 2021). A site's number counts its element's sites in the structure's order."], "caution": "Some of these results are doubtful; see the notes after them.", "structure": {"cell": {"a": 7.858, "c": 4.92}, "sites": [["Ag", "2a", 0, 0, 0], ["Ag", "8h", 0.2072, 0.3869, 0], ["S", "2b", 0, 0, 0.5], ["F", "8h", 0.073, 0.6804, 0]], "relaxed_in": "r²SCAN", "starting_structure": "a calculated one from the Alexandria database"}, "values": {"sites": {"Ag1": {"Vzz_1e21_V_per_m2": -7.13, "asymmetry": 0.0}, "Ag2": {"Vzz_1e21_V_per_m2": -2.4, "asymmetry": 0.94}, "S": {"Vzz_1e21_V_per_m2": -4.7, "asymmetry": 0.0, "Vzz_axis": "along c (towards a neighbouring Ag)", "isotope": "33S", "quadrupole_coupling_size_MHz": 7.88, "highest_NQR_line_MHz": 3.94}, "F": {"Vzz_1e21_V_per_m2": 2.83, "asymmetry": 0.98}}}, "ground_state": {"method": "r²SCAN", "program": "dft", "energy_above_hull_meV_per_atom": 4, "magnetic_order": "none"}, "notes_on_the_results": {"notes": ["By Löwdin's projections, S's p orbital along the axis of Vzz holds 1.67 electrons, and the two across it 1.57 each on average. These counts move charge from anions to cations, so they compare only between sites with like neighbours, and to about 0.03 electron. In our tests an imbalance of under 0.2 electron followed the gradient poorly.", "At Ag1, Ag2 and F, a coarser mesh of k-points may change the gradient by up to a quarter, or by 0.04 × 10²¹ V/m² where it is small.", "Where the asymmetry is near 1, Vzz's sign and axis say little."]}, "run_times": {"this_property": ["r²SCAN single point with electric field gradients, 2 runs (10 atoms): 13 s (1,215 k-points) and 19 s (2,592 k-points) on 16 vCPUs (AMD EPYC).", "r²SCAN single point (10 atoms, 640 k-points): 26 s on 4 vCPUs (AMD EPYC).", "Together these used 10 vCPU-minutes."]}}